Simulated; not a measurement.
{"formula": "MgZn2O3", "space_group": "Imm2", "property": "refractive index and optical absorption", "method": {"name": "r²SCAN by independent particles, moved to HSE06's gap, without excitons, local fields, phonons or spin–orbit coupling", "program": "dft", "known_error": "In our tests on 54 crystals with direct gaps over 1.2 eV, it missed the refractive index measured below the gap by 3% on average, while Abbe numbers were about a quarter too high, and absorption near the edge was often only half the measured."}, "notes": ["The onsets share the error of HSE06's gap. In our tests on 31 oxides and halides of Zn, Cd, Ga, In, Ge, Sn or Sb, HSE06's gap was nearly always narrower than the measured one, by 0.55 eV on average.", "The remaining notes are on the crystal's structure and ground state.", "The gap of an oxide of Zn, Cd, In or tetravalent Sn in r²SCAN is often half the real one."], "structure": {"cell": {"a": 3.231, "b": 9.661, "c": 4.536}, "sites": [["Mg", "2a", 0, 0, 0], ["Zn", "4d", 0, 0.3334, 0.0038], ["O", "2b", 0, 0.5, 0.2558], ["O", "4d", 0, 0.1656, 0.252]], "relaxed_in": "r²SCAN", "starting_structure": "a calculated one from the Alexandria database"}, "values": {"refractive_index_at_long_wavelengths": 1.83, "electronic_permittivity": 3.35, "refractive_index_at_589_nm": 1.88, "refractive_index_at_589_nm_by_polarisation": {"along a": 1.89, "along b": 1.88, "along c": 1.87}, "birefringence_at_long_wavelengths": 0.008, "birefringence_at_589_nm": 0.012, "abbe_number": 20, "onset_of_direct_absorption_at_1_per_μm_eV": 3.26, "onset_above_band_gap_eV": 0.05, "onset_of_direct_absorption_at_10_per_μm_eV": 3.98, "direct_absorption_at_589_nm_per_μm": 0, "efficiency_of_an_ideal_solar_cell_0.5_μm_thick_by_direct_absorption_percent": 2.5}, "ground_state": {"method": "r²SCAN", "program": "dft", "energy_above_hull_meV_per_atom": 47, "magnetic_order": "none"}, "notes_on_the_results": {"notes": ["Every transition is moved up by 1.22 eV, which makes the least direct gap 3.21 eV, as in HSE06. That is also its band gap.", "The transition across r²SCAN's least direct gap, at Γ, is allowed: its Kane energy 2|p|²/m is 1.7 eV, as a mean over polarisations (5.1 along a, 0.00 along b and 0.00 along c). Another strong transition lies only 0.10 eV higher, and isn't counted.", "Some polarisation reaches 1 per μm at 3.21 eV, and at 3.32 eV all of them do, a spread of 0.11 eV. By axis, it is first reached at 3.21 eV along a, 3.30 eV along b and 3.32 eV along c."]}, "run_times": {"this_property": ["HSE06 single point with band energies (6 atoms, 135 k-points, bands at 1 k-point): 14 s on 16 vCPUs (AMD EPYC).", "r²SCAN single point with independent-particle optics, 2 runs (6 atoms, 240 k-points): 12 s (1 k-point for the optics, 9 empty bands) and 2.7 min (17 empty bands) on 4 vCPUs (AMD EPYC).", "Together these used 15 vCPU-minutes."]}}